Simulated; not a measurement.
{"formula": "BaFe2Si2", "space_group": "I4/mmm", "property": "relaxed structure and formation energy", "method": {"name": "r²SCAN", "program": "dft", "known_error": "On magnetic metals in our tests, it missed measured formation enthalpies by 0.08 eV per atom and volumes by 2% on average. Its competing phases and elements may have used any of our builds. Put on one zero, their energies agreed within 0.13 meV per atom in nine of ten, but about one magnetic run in fifty ended in another state."}, "notes": ["A learned potential took the relaxation's first steps, and DFT finished it. No distortion of lower symmetry was looked for, except any that an order of spins or orbitals brings, so the crystal may be unstable against one.", "The hull is built from a list of measured and predicted phases of these elements, in the same method. Most of those were relaxed by a learned potential and then loosely by DFT, which in a few left the potential's cell as it was.", "In our tests the cohesive energies of 22 transition metals missed by 0.4 eV per atom on average, and a compound carries its elements' errors in proportion.", "The states at the Fermi level are averaged over about 0.1 eV.", "The formation energy is relative to bcc Ba, ferromagnetic bcc Fe and diamond Si.", "r²SCAN puts the magnetic metals Cr, Fe and Co too low in energy beside many of their compounds, so one that has been made can seem unstable, most of all where that element is among its competing phases. In our tests, the formation energies of CoSb, Co₂P, Zr₂Co, HfCo₂, FeGe, FeSi and Cr₃Si lay about 0.1 to 0.2 eV per atom above measured ones, but those of Pt's alloys with Cr or Fe (CrPt₃, FePt, FePt₃ and Fe₃Pt) lay about as far below.", "r²SCAN can give a metal moments that are too large, or that the real one lacks, and can choose the wrong order."], "caution": "Some of these results are doubtful; see the notes after them.", "values": {"formation_energy_eV_per_atom": -0.216, "energy_above_hull_meV_per_atom": 139, "cohesive_energy_eV_per_atom": 4.36, "band_gap_eV": 0.0, "states_at_fermi_level_per_eV_per_atom": 0.36, "unenhanced_sommerfeld_coefficient_mJ_per_K2_per_mol_of_atoms": 0.86, "density_g_per_cm3": 4.99, "volume_Å3_per_atom": 20.3, "magnetic_order": "antiferromagnetic", "kind_of_order_is_decided_in_this_method": true, "net_moment_μB_per_formula_unit": 0.0, "dimensions_of_bonding": 3, "is_polar": false, "nearest_neighbours_Å": {"Fe–Si": 2.31, "Ba–Si": 3.53}, "neighbours": {"Ba": "10 Si (8 at 3.53 and 2 at 3.87 Å), 8 Fe at 3.57 Å and 4 Ba at 4.18 Å", "Fe": "4 Si at 2.31 Å, 4 Fe at 2.96 Å and 4 Ba at 3.57 Å", "Si": "4 Fe at 2.31 Å, 4 Ba at 3.53 Å and 4 Si at 3.54 Å [1 more Ba at 3.87 Å]"}, "lowest_mixture_of_other_formulas": [{"formula": "Fe3Si", "space_group": "Pm-3n", "share_of_atoms": 0.533, "formation_energy_eV_per_atom": -0.217, "structure_is_from": "our own calculations"}, {"formula": "Ba3Si4", "space_group": "P4_2/mnm", "share_of_atoms": 0.467, "formation_energy_eV_per_atom": -0.513, "structure_is_from": "the Materials Project"}], "energy_above_that_mixture_meV_per_atom": 139}, "structure": {"cell": {"a": 4.184, "c": 11.596}, "sites": [["Ba", "2a", 0, 0, 0], ["Fe", "4d", 0, 0.5, 0.25], ["Si", "4e", 0, 0, 0.3341]], "relaxed_in": "r²SCAN", "before_relaxation": {"source": "a calculated one from the Alexandria database", "space_group": "I4/mmm", "cell": {"a": 4.1, "c": 11.477}, "sites": [["Ba", "2a", 0, 0, 0], ["Fe", "4d", 0, 0.5, 0.25], ["Si", "4e", 0, 0, 0.3311]]}}, "notes_on_the_results": {"notes": ["The Fe₃Si in the mixture lies 15 meV per atom below a measured form, which is in space group Fm-3m (COD 9015475).", "Another structure of this formula, one built by analogy with a form of BaNi₂Si₂, in space group Cmcm, lies 9 meV per atom above the crystal.", "The relaxed crystal is itself among the listed phases, one built by analogy with a form of CaFe₂Si₂.", "In its magnetic order, a distortion shifts atoms by up to 0.02 Å, which is averaged out in the structure that is given."]}, "run_times": {"relaxation_and_ground_state": ["The learned potential PET-OMat, first guess at the structure, which DFT may not use (5 atoms): 9 s on 4 vCPUs (AMD EPYC).", "r²SCAN single point, 19 runs: from 9 s (5 atoms, 288 k-points, light settings) to 61 s (20 atoms, 72 k-points, spin-polarised, light settings) on 4 vCPUs (Intel Xeon), summing to 7.3 min.", "r²SCAN single point, 4 runs (spin-polarised): from 7 s (10 atoms, 144 k-points, light settings) to 27 s (20 atoms, 288 k-points) on 16 vCPUs, summing to 62 s.", "r²SCAN relaxation, 2 runs (5 atoms, spin-polarised): 33 s (200 k-points, 5 steps) and 35 s (400 k-points, 7 steps) on 4 vCPUs (Intel Xeon).", "r²SCAN relaxation, 2 runs (spin-polarised): 16 s (10 atoms, 200 k-points, 6 steps) and 18 s (20 atoms, 98 k-points, 7 steps) on 16 vCPUs.", "r²SCAN single point with band energies (20 atoms, 288 k-points, bands at 75 k-points, spin-polarised): 35 s on 16 vCPUs (AMD EPYC).", "Together these used 69 vCPU-minutes."]}}